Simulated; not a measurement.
{"formula": "SrRhPdAl5", "space_group": "Imm2", "property": "relaxed structure and formation energy", "method": {"name": "r²SCAN", "program": "dft", "known_error": "On alloys and other crystals with few anions or none in our tests, it missed measured formation enthalpies by 0.05 eV per atom and volumes by 1.5% on average. Its competing phases and elements may have used any of our builds. Put on one zero, their energies agreed within 0.13 meV per atom in nine of ten, but about one magnetic run in fifty ended in another state."}, "notes": ["A learned potential took the relaxation's first steps, and DFT finished it. No distortion of lower symmetry was looked for, except any that an order of spins or orbitals brings, so the crystal may be unstable against one.", "The hull is built from a list of measured and predicted phases of these elements, in the same method. Most of those were relaxed by a learned potential and then loosely by DFT, which in a few left the potential's cell as it was.", "In our tests the cohesive energies of 22 transition metals missed by 0.4 eV per atom on average, and a compound carries its elements' errors in proportion.", "The states at the Fermi level are averaged over about 0.1 eV.", "A label such as Al1 counts that element's sites, in the structure's order.", "The formation energy is relative to fcc Sr (ferromagnetic in r²SCAN, unlike the real metal; the moments lower that metal by about 8 meV per Sr atom), fcc Rh, fcc Pd (ferromagnetic in r²SCAN, unlike the real metal; the moments lower that metal by about 10 meV per Pd atom) and fcc Al.", "Our list of phases has no other structure of this formula, so none was compared."], "structure": {"cell": {"a": 4.113, "b": 7.312, "c": 10.004}, "sites": [["Sr", "2a", 0, 0, 0], ["Rh", "2b", 0, 0.5, 0.2336], ["Pd", "2b", 0, 0.5, 0.7614], ["Al", "2b", 0, 0.5, 0.9994], ["Al", "4d", 0, 0.185, 0.659], ["Al", "4d", 0, 0.1914, 0.3418]], "relaxed_in": "r²SCAN", "before_relaxation": {"source": "a calculated one from the Open Quantum Materials Database", "space_group": "Imm2", "cell": {"a": 4.089, "b": 7.358, "c": 10.088}, "sites": [["Sr", "2a", 0, 0, 0], ["Rh", "2b", 0, 0.5, 0.2347], ["Pd", "2b", 0, 0.5, 0.7607], ["Al", "2b", 0, 0.5, 0.9994], ["Al", "4d", 0, 0.186, 0.6563], ["Al", "4d", 0, 0.1929, 0.3454]]}}, "values": {"formation_energy_eV_per_atom": -0.684, "energy_above_hull_meV_per_atom": 21, "cohesive_energy_eV_per_atom": 4.35, "band_gap_eV": 0.0, "states_at_fermi_level_per_eV_per_atom": 0.4, "unenhanced_sommerfeld_coefficient_mJ_per_K2_per_mol_of_atoms": 0.95, "density_g_per_cm3": 4.77, "volume_Å3_per_atom": 18.8, "magnetic_order": "none", "dimensions_of_bonding": 3, "is_polar": true, "nearest_neighbours_Å": {"Rh–Al": 2.34, "Pd–Al": 2.38, "Sr–Pd": 3.33}, "neighbours": {"Sr": "2 Pd at 3.33 Å, 2 Rh at 3.37 Å, 14 Al at 3.44 to 3.69 Å and 2 Sr at 4.11 Å", "Rh": "7 Al (1 at 2.34, 2 at 2.50 and 4 at 2.57 Å) and 2 Sr at 3.37 Å", "Pd": "7 Al (1 at 2.38, 2 at 2.52 and 4 at 2.61 Å) and 2 Sr at 3.33 Å", "Al1": "1 Rh at 2.34 Å, 1 Pd at 2.38 Å (Rh–Al–Pd 180°), 8 Al (4 at 2.93 and 4 at 2.95 Å) and 2 Sr at 3.66 Å", "Al2": "1 Pd at 2.52 Å, 2 Rh at 2.57 Å, 6 Al at 2.71 to 3.17 Å and 3 Sr (2 at 3.47 and 1 at 3.67 Å)", "Al3": "1 Rh at 2.50 Å, 2 Pd at 2.61 Å, 6 Al at 2.80 to 3.17 Å and 3 Sr (2 at 3.44 and 1 at 3.69 Å)"}, "lowest_mixture_of_other_formulas": [{"formula": "SrPd2Al5", "space_group": "Immm", "share_of_atoms": 0.5, "formation_energy_eV_per_atom": -0.655, "structure_is_from": "OQMD"}, {"formula": "Sr3Rh4Al12", "space_group": "P6_3/mmc", "share_of_atoms": 0.396, "formation_energy_eV_per_atom": -0.692, "structure_is_by_analogy": true}, {"formula": "RhAl", "space_group": "Pm-3m", "share_of_atoms": 0.056, "formation_energy_eV_per_atom": -1.167, "structure_is_from": "the Materials Project"}, {"formula": "Rh2Al5", "space_group": "P6_3/mmc", "share_of_atoms": 0.049, "formation_energy_eV_per_atom": -0.797, "structure_is_from": "the Materials Project"}], "energy_above_that_mixture_meV_per_atom": 21}, "notes_on_the_results": {"notes": ["No moments survive from a start with parallel spins."]}, "run_times": {"relaxation_and_ground_state": ["The learned potential PET-MAD, first guess at the structure, which DFT may not use (8 atoms): 18 s on 4 vCPUs (AMD EPYC).", "r²SCAN single point, 4 runs (8 atoms): from 12 s (72 k-points, spin-polarised) to 21 s (576 k-points) on 4 vCPUs (AMD EPYC), summing to 64 s.", "r²SCAN relaxation (8 atoms, 288 k-points, 5 steps): 11 s on 16 vCPUs (AMD EPYC).", "r²SCAN single point with band energies (8 atoms, 288 k-points, bands at 244 k-points): 11 s on 16 vCPUs (AMD EPYC).", "Together these used 11 vCPU-minutes."]}}